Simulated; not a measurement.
{"formula": "Y7Pt2Bi2", "space_group": "Imm2", "property": "altermagnetism and spin splitting", "method": {"name": "r²SCAN", "program": "dft", "known_error": "Its classing of a given order agreed with a second analysis for all 137 antiferromagnets in our tests, so it is as sure as the calculated order and structure."}, "notes": ["The values leave out spin–orbit coupling.", "The remaining notes are on the crystal's structure and ground state.", "r²SCAN can give a metal moments that are too large, or that the real one lacks, and can choose the wrong order."], "structure": {"cell": {"a": 4.029, "b": 15.884, "c": 9.7}, "sites": [["Y", "2a", 0, 0, 0], ["Y", "4d", 0, 0.1267, 0.411], ["Y", "4d", 0, 0.3126, 0.6195], ["Y", "4d", 0, 0.3564, 0.2646], ["Pt", "4d", 0, 0.2392, 0.923], ["Bi", "2a", 0, 0, 0.6645], ["Bi", "2b", 0, 0.5, 0.7522]], "relaxed_in": "r²SCAN", "starting_structure": "a calculated one from the Alexandria database"}, "values": {"is_altermagnet": false, "largest_spin_moment_within_a_sphere_μB": 0.34}, "ground_state": {"method": "r²SCAN", "program": "dft", "energy_above_hull_meV_per_atom": 56, "magnetic_order": "antiferromagnetic"}, "notes_on_the_results": {"notes": ["In the calculated order, spins are parallel out to 8.06 Å, and opposed in all of the Y1–Y1 pairs at 9.52 Å and in none at 9.70 Å. An element's sites are numbered as they come in the structure. The real crystal's pattern can be another.", "It isn't an altermagnet, since a translation takes one spin's atoms to the other's, which makes the two spins' bands the same at every k-point. None of the orders that were searched is one."]}}